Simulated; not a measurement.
{"formula": "AgNiO2", "space_group": "P6_3/mmc", "property": "optical response and colour of a metal", "method": {"name": "r²SCAN+U (U = 2.4 eV on Ni)", "program": "dft", "known_error": "In our tests on 21 metals, its reflectance near 633 nm missed the measured one by 4 percentage points in the median, but by 19 to 28 in copper, TiN and AuAl₂, and in an earlier test by 38 in VN."}, "notes": ["The spectrum is that of independent particles, without local fields or spin–orbit coupling. The free electrons' damping isn't calculated, but taken as 0.1 eV. The transitions between bands are smeared by 0.1 eV, and their lifetimes, which would smooth peaks and dips, are left out.", "A reflectance is a flat surface's at normal incidence, and the colour is that of its mirror reflection in daylight. They and ε are means over polarisations. The film is free-standing and has that mean ε, and the sunlight is AM1.5G. The sphere is far smaller than the wavelength, and a value for a range is a mean over photon energy. The dip is the lowest clear local minimum from 390 to 750 nm, and its place is only rough.", "r²SCAN+U puts the filled d bands of Ag too high, so any transitions from them begin too low, in a true metal by some tenths of an eV. These are the figures of the magnetic order that is given, and can change much with that order. The plasma energy and colour can be far off if the moments are false.", "The lowest plasmon is taken as the first energy at which ε₁ rises through zero with an ε₂ under 2, or under 5 if that zero is sharp. The strongest peak of energy loss can lie far higher.", "The remaining notes are on the crystal's structure and ground state.", "r²SCAN+U can choose the wrong magnetic order, or give one to a crystal that really has none."], "caution": "The crystal's structure or ground state is in some doubt; see the notes after the results.", "values": {"unscreened_plasma_energy_of_free_electrons_eV": 3.08, "least_unscreened_plasma_energy_over_polarisations_eV": 2.36, "polarisation_of_plasmon_and_onset": "across c", "lowest_plasmon_eV": 7.61, "interband_onset_eV": null, "reflectance_percent": {"450 nm": 16, "550 nm": 18, "633 nm": 27, "650 nm": 26}, "permittivity_at_633_nm": {"ε1": 2.4, "ε2": 5.5}, "dip_in_reflectance": {"wavelength_nm": 480, "reflectance_percent": 16}, "interband_ε2": {"0.5 eV": 35, "0.75 eV": 6.4, "1 eV": 2.4, "1.25 eV": 2.3, "1.5 eV": 4.5, "2 eV": 5.1, "3 eV": 1.6, "5 eV": 9.0}, "colour_CIELAB": {"L*": 52, "a*": 8, "b*": 8, "C*": 11}, "sunlight_absorbed_by_an_opaque_piece_percent": 64, "daylight_through_a_10_nm_film_percent": 68, "width_of_hyperbolic_range_eV": 0.24, "absorption_of_a_small_sphere_in_water_um2_per_um3": {"400 to 700 nm": 13, "700 to 1350 nm": 17}, "mean_interband_ε2_from_800_to_2500_nm": 6.8}, "structure": {"cell": {"a": 2.947, "c": 12.201}, "sites": [["Ag", "2c", "1/3", "2/3", 0.25], ["Ni", "2a", 0, 0, 0], ["O", "4f", "1/3", "2/3", 0.0815]], "relaxed_in": "r²SCAN+U (U = 2.4 eV on Ni)", "starting_structure": "a calculated one from the Materials Project"}, "ground_state": {"method": "r²SCAN+U", "program": "dft", "energy_above_hull_meV_per_atom": 0, "magnetic_order": "ferromagnetic"}, "notes_on_the_results": {"notes": ["The free electrons' plasma energy is 3.08 eV (3.4 across c and 2.4 along c). The plasmon is given for light polarised across c, where the crystal conducts best. That polarisation's ε₁ first rises through zero at 1.49 eV, but with an ε₂ of 2.7 that is too damped to count as a plasmon. With such a loss a zero counts only if its width is under a fifth of its energy, and this one's width is 0.35 eV. The lowest zero that is sharp, or has little loss, is the plasmon at 7.61 eV. By axis, the lowest plasmons are: 7.61 eV (a zero at 1.49 eV is too damped) across c and 1.01 eV along c.", "Up to 8 eV, the mean ε₂ of the transitions between bands has local peaks of 5.6 at 1.9 eV, 10 at 3.7 eV and 9.1 at 5.0 eV. For light polarised across c, the ε₂ of the transitions between bands is already over 1 at 0.3 eV, the lowest energy that is looked at, so no onset is given. A clear window, in which it stays under 1 just above the plasmon, is looked for only where the plasmon lies under 5 eV.", "At 633 nm, depending on the polarisation, it reflects 29% across c and 22% along c, a contrast of 7 points.", "Between 0.5 and 5 eV, a small sphere of it in water absorbs with its most prominent peak at 1.29 eV, where its cross-section for each volume is 30 μm² per μm³ and ε is −3.2 + 3.2i for the polarisation that absorbs most. By 5 eV that cross-section has risen further, to 48. The sphere's plasmon needs ε₁ near −3.5 and a small ε₂.", "From 1.05 eV to 1.29 eV the crystal is hyperbolic: ε₁ is negative for one polarisation and positive for another, and in both larger in size than ε₂. The loss matters least at 1.09 eV, where ε is −8.0 + 4.0i across c and 2.2 + 1.1i along c. Its lower end is set by the positive ε₁, and just beyond it ε is 0.83 + 1.0i along c. Its upper end is set by the negative ε₁, and just beyond it ε is −3.0 + 3.1i across c.", "The remaining notes are on the crystal's structure and ground state.", "The crystal comes out as a metal with its U, which suits insulators: a U favours moments, and an order of charges or orbitals that would open a gap can be missed."]}, "run_times": {"this_property": ["r²SCAN+U single point with independent-particle optics (8 atoms, 1,156 k-points, 41 empty bands, spin-polarised): 18 min on 4 vCPUs (AMD EPYC)."]}}